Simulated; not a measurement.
{"formula": "V2Ni3Pt", "space_group": "Pmm2", "property": "plasma frequency and Fermi velocity", "method": {"name": "r²SCAN", "program": "The DFT code and BoltzTraP2 26.3.1", "known_error": "In our tests on 28 metals, its plasma frequencies missed the measured ones by 13% in the median and were mostly too high, most of all in the magnets Fe and FeSn, at 1.7 and 2.6 times the measured."}, "notes": ["BoltzTraP2 interpolated the bands from 11284 irreducible k-points. The sums over the Fermi surface are at 300 K, without spin–orbit coupling. The plasma frequency is Drude's, unscreened. All electrons are taken to have one mean free path λ, which isn't calculated. Correlations that make electrons heavier are left out.", "These are the figures of the magnetic order that is given, and can change much with that order."], "caution": "The crystal's structure or ground state is in some doubt; see the notes after the results.", "structure": {"cell": {"a": 2.629, "b": 3.52, "c": 7.803}, "sites": [["V", "1a", 0, 0, 0], ["V", "1d", 0.5, 0.5, 0.4752], ["Ni", "1a", 0, 0, 0.3134], ["Ni", "1a", 0, 0, 0.6315], ["Ni", "1d", 0.5, 0.5, 0.1612], ["Pt", "1d", 0.5, 0.5, 0.8195]], "relaxed_in": "r²SCAN", "starting_structure": "a calculated one from the Open Quantum Materials Database"}, "values": {"plasma_frequency_eV": 3.56, "rms_fermi_velocity_1e5_m_per_s": 2.78, "resistivity_times_mean_free_path_1e-16_ohm_m2": 11.7, "lowest_plasma_frequency_eV": 1.7, "highest_plasma_frequency_eV": 4.54, "resistivity_times_mean_free_path_along_best_axis_1e-16_ohm_m2": 6.89, "resistivity_times_mean_free_path_along_worst_axis_1e-16_ohm_m2": 48.2}, "ground_state": {"method": "r²SCAN", "program": "dft", "energy_above_hull_meV_per_atom": 47, "magnetic_order": "antiferromagnetic", "kind_of_order_is_decided_in_this_method": false}, "notes_on_the_results": {"notes": ["The plasma frequency is 4.54 eV along b, 3.82 along a and 1.70 along c, with a root mean square of 3.56. On their own k-mesh, these sums have 0.76 states per eV and atom at the Fermi level.", "The resistivity times λ is 6.89 × 10⁻¹⁶ Ω m² along b, 11.1 along a and 48.2 along c, with a harmonic mean of 11.7.", "The remaining notes are on the crystal's structure and ground state.", "The magnetic order is undecided, since the lowest states are too close to rank with confidence. DFT often gives a metal weak moments that the real one lacks, so this one's may not be real."]}, "run_times": {"this_property": ["r²SCAN single point with band energies, 88 runs (24 atoms, 336 k-points, spin-polarised): from 2.6 min (bands at 235 k-points) to 7.0 min (bands at 236 k-points) on 16 vCPUs, summing to 5.6 h.", "BoltzTraP2, band interpolation and Boltzmann transport, 4 runs (24 atoms, 36 bands): from 6 s (78 irreducible k-points) to 22 s (1,430 irreducible k-points) on 4 vCPUs (AMD EPYC), summing to 46 s.", "BoltzTraP2, band interpolation and Boltzmann transport, 2 runs (24 atoms, 36 bands): 60 s (4,004 irreducible k-points) and 7.8 min (11,284 irreducible k-points) on 32 vCPUs (AMD EPYC).", "Together these used 95 vCPU-hours."]}}